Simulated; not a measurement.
{"material": "amorphous Sb₃₉Ge₂₁Se₄₀", "nominal_atomic_percent": {"Ge": 21.0, "Sb": 39.0, "Se": 40.0}, "how_its_cells_were_made": "A learned potential (a NEP) cooled 6 melts of about 100 atoms (starting temperature 1200 K) at 0.7 K/ps, under 0.3 GPa, and another, PET-MAD, annealed them. VASP, in r²SCAN+rVV10 without spin, then relaxed each glass's atoms and volume at 0 K. The melts were cooled under a load, which was chosen to bring six trial glasses near their measured densities. So fast a quench leaves more disorder than a real glass has, and the composition may really crystallise or unmix.", "cell": "Number 2 of 6. One cell's values scatter about the glass's.", "atoms_in_the_cell": {"Ge": 21, "Sb": 40, "Se": 41}, "structure": {"method": "A learned potential's quench, last relaxed in r²SCAN+rVV10 by our DFT code.", "cubic_cell_side_angstrom": 14.478, "positions_angstrom": {"Ge": [[8.17, 1.66, 2.42], [9.64, 5.58, 14.06], [6.53, 4.77, 3.58], [0.51, 9.39, 6.56], [10.72, 12.59, 5.37], [10.38, 5.1, 1.96], [2.99, 13.27, 2.5], [13.4, 8.78, 3.2], [0.61, 6.95, 3.54], [5.25, 0.39, 0.16], [7.89, 7.66, 5.66], [11.7, 7.11, 5.93], [6.41, 5.01, 7.7], [1.97, 11.29, 7.55], [2.84, 2.31, 12.7], [13.75, 4.9, 3.14], [11.53, 2.47, 12.43], [10.5, 2.58, 1.64], [2.48, 13.39, 6.21], [0.2, 2.22, 10.59], [12.73, 4.92, 5.35]], "Sb": [[11.82, 1.52, 3.75], [0.82, 6.0, 13.38], [13.47, 12.57, 1.63], [7.24, 6.68, 13.53], [7.69, 11.47, 9.03], [3.41, 5.98, 12.1], [1.75, 3.6, 0.32], [6.62, 5.62, 10.79], [3.31, 14.22, 9.92], [10.29, 12.6, 9.35], [10.45, 0.45, 7.64], [0.66, 4.51, 6.56], [7.9, 8.13, 9.98], [4.66, 9.47, 10.11], [12.26, 4.56, 9.04], [2.88, 10.31, 4.11], [10.83, 10.62, 12.17], [7.99, 10.34, 5.71], [9.08, 3.33, 12.78], [2.78, 7.32, 9.62], [9.1, 4.34, 10.15], [0.01, 2.35, 2.93], [13.52, 9.79, 0.72], [4.05, 5.26, 1.09], [1.94, 7.21, 1.26], [10.77, 9.2, 0.16], [6.45, 12.26, 2.8], [5.21, 8.92, 1.07], [2.56, 10.02, 1.23], [2.37, 7.72, 5.43], [11.61, 7.01, 12.93], [6.52, 11.31, 0.12], [9.13, 14.23, 11.36], [12.91, 13.5, 13.37], [5.57, 13.26, 8.03], [10.53, 6.93, 10.27], [12.83, 8.51, 8.02], [5.01, 2.19, 6.26], [8.74, 10.48, 2.92], [2.54, 10.47, 11.79]], "Se": [[10.64, 12.23, 3.0], [1.48, 12.29, 9.71], [3.97, 1.09, 2.01], [9.57, 6.49, 6.9], [13.96, 2.7, 8.1], [5.9, 7.26, 6.85], [1.67, 0.29, 12.18], [2.44, 3.52, 10.68], [5.5, 9.9, 3.8], [0.9, 8.75, 10.77], [5.2, 1.93, 12.8], [12.5, 13.73, 6.43], [4.08, 4.23, 7.52], [11.18, 8.1, 3.81], [6.56, 1.24, 8.18], [7.59, 0.12, 0.52], [1.28, 13.29, 0.66], [14.07, 10.57, 4.66], [14.14, 6.4, 8.85], [8.88, 14.03, 5.75], [10.44, 10.57, 6.61], [1.55, 2.67, 4.98], [13.08, 4.2, 11.58], [2.4, 0.84, 7.71], [11.87, 0.83, 10.78], [7.01, 12.5, 11.28], [7.05, 3.74, 1.51], [1.26, 13.78, 4.23], [4.79, 13.3, 5.54], [13.33, 11.22, 11.98], [7.9, 8.99, 12.45], [7.69, 6.86, 3.41], [11.07, 3.23, 5.57], [4.43, 12.73, 13.88], [4.17, 4.99, 3.67], [4.18, 10.39, 7.67], [10.27, 12.93, 13.47], [12.33, 1.74, 0.1], [7.28, 3.57, 5.51], [12.7, 5.58, 1.15], [4.17, 8.45, 12.96]]}}, "density": {"method": "The volume that VASP's r²SCAN+rVV10 gave after the learned potential's quench.", "known_error": "It was about 4% under the measured density in 32 chalcogenide glasses and films.", "g_per_cm3": 5.27}, "thermal_conductivity": {"method": "Calculated by the harmonic theory of Allen and Feldman, in r²SCAN+rVV10 without spin, by our plane-wave PAW DFT code. That relaxed the cell's atoms again at its volume, to 0.003 eV/Å, and found its force constants by perturbation theory, at 300 eV and Γ. They were interpolated to 4×4×4 wavevectors. The long-ranged forces of the Born charges are left out in this cell, where the filled and empty levels at that k-point, which may be a defect's, lie within 0.5 eV, and the levels there are smeared by 0.05 eV. A mode's diffusivity sums its couplings to the others by the heat flux, and we gave that sum's delta function a Gaussian's standard deviation of 0.36 meV, which is four spacings of the lower half of the modes. The modes have Bose–Einstein statistics, and the structure is frozen at every temperature. Anharmonicity, the long free paths of sound waves, any electrons' heat and a film's interfaces are left out.", "known_error": "It usually reads low, and it failed its check on changes. For about 35 chalcogenide glasses and films at room temperature, it gave a median of about 0.75 of the measured value, and 0.6 to 1.15 for eight in ten. Most bulk selenides read about 0.7, as did Ge₂Sb₂Te₅, the best-measured film, while one laboratory's films and two Te-rich glasses mostly read high. It followed the changes among bulk Ge–Ga–Se glasses, but among like tellurides it did worse than assuming none. Other temperatures are unchecked, and many such glasses soften or crystallise below 600 K.", "at_300_k_w_per_m_k": 0.149, "along_x_y_and_z_at_300_k_w_per_m_k": [0.147, 0.152, 0.149], "by_temperature_w_per_m_k": {"100 K": 0.138, "150 K": 0.145, "200 K": 0.147, "250 K": 0.149, "300 K": 0.149, "400 K": 0.15, "500 K": 0.15, "600 K": 0.151}}, "run_times": ["r²SCAN+rVV10 relaxation, perturbation theory and Allen–Feldman sums in our DFT code (102 atoms): 1,012 s on 16 vCPUs (AMD EPYC)."]}